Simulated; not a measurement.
{"material": "amorphous Sc₀.₇Sn₀.₃O₁.₆₅ on Si", "family": "amorphous insulators on silicon, germanium and other cubic channels", "design": {"channel": "Si", "host": "Sc", "guest": "Sn", "share": 0.3, "nitrogen": 0}, "what": "one periodic stack of amorphous Sc₀.₇Sn₀.₃O₁.₆₅ and Si(001), with two interfaces", "formula": "Sc30Sn13O87Si88", "method": "A stack is periodic, with two abrupt interfaces on Si(001), and has no native oxide, interlayer, hydrogen or fixed charge. The insulator has just enough extra anions to take the electrons of the faces' cut bonds. The insulator was melted and quenched between the faces by the learned potential PET-MAD, with every mass set to 25 u, under restraints that keep the channel whole, its back bonds free of anions, the anions apart and the film unpolarised. Then r²SCAN relaxed it for up to about eight steps at one k-point, with the channel's inner planes held, and lined up the two sides by the potentials at their atoms. The insulator's edges are medians over 6 cells of the glass alone, which PET-MAD quenched and r²SCAN relaxed. They are from PBE0 with 1/ε∞ of exact exchange, in one snapshot of PET-MAD's zero-point and 300 K vibrations. The channel's edges are HSE06's at r²SCAN's lattice, with the valence edge raised as spin–orbit coupling raises r²SCAN's. The code is our DFT code, but for the channel's lattice and spin–orbit shift and the glass's ε∞, which are VASP's.", "check_against_measurements": {"summary": "This method failed its check, against internal photoemission from one group on 12 channels and photoemission from seven groups on silicon. Between channels, a change in the insulator's conduction edge over the channel's valence edge was 0.68 eV off (root mean square), where 0.5 was allowed and predicting no change gives 0.70. A change of insulator was 0.69 eV off for electrons, against 0.64, and 0.87 for holes, against 0.92. Without silica, both were about twice as far off as predicting no change. Against internal photoemission, the conduction edges of insulators other than silica lay 0.5 eV too low on silicon, on average, and 0.5 eV too high on germanium. Barriers for holes were 0.7 eV too high on average, and Al₂O₃'s and HfO₂'s on silicon 0.9 to 2.3 eV too high. Nine of the alloy channels weren't compared, SiGe among them. The channel's gap, which the barrier for electrons subtracts, is unchecked, as are the density, the permittivity and the bonds.", "properties": {}}, "caveats": ["The potential feels no long-range field, and it sets where the ions near the interface end up, and so the interface's dipole. Melting eight pairs again in r²SCAN moved their mean barriers by up to 0.7 eV, and the standard errors leave that out.", "A stack has a gap if r²SCAN gives it over 0.3 eV at its one k-point. The others are averaged in, and the mean is unsound if they are the majority.", "By our own rule, a cell is partly crystallised if its cations' strongest Bragg peak is over half a perfect crystal's. Glassy ones have 0.15 to 0.4 of it, and some lie between.", "The hybrid's gaps of these glasses can miss those of real films by about 2 eV either way. Silica's is 9.9 eV against a measured 8.9 (Afanas'ev and Stesmans, 2000)."], "against_photoemission": "This very pair wasn't compared. In the check's Sc₂O₃ on Si, the insulator's conduction edge over the channel's valence edge is 0.33 eV below one group's measured value, and the barrier for holes is 0.51 eV above what follows from that group's gap of the insulator. This design may miss by another amount.", "this_stack": {"electron_barrier_ev": 0.725, "hole_barrier_ev": 2.791, "r2scan_gap_at_one_k_point_ev": 0.314}, "mean_of_all_stacks": {"electron_barrier_ev": null, "hole_barrier_ev": null, "percent_with_a_gap": 30.0}, "partly_crystallised": false, "strongest_bragg_peak_of_the_cations": 0.265, "mean_atom_of_the_channel_faces": {"bonds_to_insulator_anions": 2.062, "bonds_to_insulator_cations": 0.0, "bonds_along_the_face": 0.0, "share_with_under_four_bonds": 0.0}, "largest_force_left_ev_angstrom": 0.161, "quench_ps": 13.8, "structure_from_learned_potential": {"lattice_angstrom": [[10.88, 0.0, 0.0], [0.0, 10.88, 0.0], [0.0, 0.0, 31.061]], "sites_fractional": [["Si", 0.0169, 0.0132, 0.4383], ["Si", 0.2193, 0.2293, 0.4382], ["Si", 0.0341, 0.5138, 0.4428], ["Si", 0.2368, 0.7318, 0.4366], ["Si", 0.5252, 0.022, 0.4455], ["Si", 0.7367, 0.2321, 0.438], ["Si", 0.5275, 0.5076, 0.4357], ["Si", 0.7271, 0.7247, 0.442], ["Si", 0.1231, 0.3732, 0.3923], ["Si", 0.3758, 0.1227, 0.3988], ["Si", 0.1264, 0.8735, 0.3939], ["Si", 0.3794, 0.6199, 0.3943], ["Si", 0.6333, 0.3714, 0.3914], ["Si", 0.8759, 0.1212, 0.3939], ["Si", 0.6233, 0.8732, 0.3977], ["Si", 0.8782, 0.6202, 0.3992], ["Si", 0.9966, 0.2492, 0.3499], ["Si", 0.2531, 0.0007, 0.3516], ["Si", 0.9973, 0.7477, 0.352], ["Si", 0.2514, 0.4985, 0.3502], ["Si", 0.4975, 0.2477, 0.3516], ["Si", 0.748, 0.9961, 0.3515], ["Si", 0.5, 0.7515, 0.3514], ["Si", 0.7562, 0.5021, 0.3507], ["Si", 0.125, 0.125, 0.3065], ["Si", 0.375, 0.375, 0.3065], ["Si", 0.125, 0.625, 0.3065], ["Si", 0.375, 0.875, 0.3065], ["Si", 0.625, 0.125, 0.3065], ["Si", 0.875, 0.375, 0.3065], ["Si", 0.625, 0.625, 0.3065], ["Si", 0.875, 0.875, 0.3065], ["Si", 0.0, 0.0, 0.2627], ["Si", 0.25, 0.25, 0.2627], ["Si", 0.0, 0.5, 0.2627], ["Si", 0.25, 0.75, 0.2627], ["Si", 0.5, 0.0, 0.2627], ["Si", 0.75, 0.25, 0.2627], ["Si", 0.5, 0.5, 0.2627], ["Si", 0.75, 0.75, 0.2627], ["Si", 0.125, 0.375, 0.2189], ["Si", 0.375, 0.125, 0.2189], ["Si", 0.125, 0.875, 0.2189], ["Si", 0.375, 0.625, 0.2189], ["Si", 0.625, 0.375, 0.2189], ["Si", 0.875, 0.125, 0.2189], ["Si", 0.625, 0.875, 0.2189], ["Si", 0.875, 0.625, 0.2189], ["Si", 0.0, 0.25, 0.1751], ["Si", 0.25, 0.0, 0.1751], ["Si", 0.0, 0.75, 0.1751], ["Si", 0.25, 0.5, 0.1751], ["Si", 0.5, 0.25, 0.1751], ["Si", 0.75, 0.0, 0.1751], ["Si", 0.5, 0.75, 0.1751], ["Si", 0.75, 0.5, 0.1751], ["Si", 0.125, 0.125, 0.1313], ["Si", 0.375, 0.375, 0.1313], ["Si", 0.125, 0.625, 0.1313], ["Si", 0.375, 0.875, 0.1313], ["Si", 0.625, 0.125, 0.1313], ["Si", 0.875, 0.375, 0.1313], ["Si", 0.625, 0.625, 0.1313], ["Si", 0.875, 0.875, 0.1313], ["Si", 0.0058, 0.9946, 0.0855], ["Si", 0.2466, 0.2523, 0.089], ["Si", 0.9955, 0.5044, 0.087], ["Si", 0.2493, 0.7527, 0.0854], ["Si", 0.5003, 0.0036, 0.0851], ["Si", 0.7469, 0.2535, 0.0861], ["Si", 0.5018, 0.4994, 0.0868], ["Si", 0.7443, 0.7595, 0.0874], ["Si", 0.1193, 0.3734, 0.0453], ["Si", 0.3733, 0.1361, 0.0444], ["Si", 0.136, 0.8771, 0.0362], ["Si", 0.3749, 0.6245, 0.0435], ["Si", 0.6299, 0.383, 0.0396], ["Si", 0.8792, 0.1286, 0.0469], ["Si", 0.6321, 0.889, 0.0387], ["Si", 0.8712, 0.6375, 0.0451], ["Si", 0.0073, 0.2344, 0.9994], ["Si", 0.2351, 0.0458, 0.9939], ["Si", 0.9779, 0.7705, 0.9965], ["Si", 0.2626, 0.4783, 0.0005], ["Si", 0.4778, 0.2783, 0.9987], ["Si", 0.7672, 0.9526, 0.9767], ["Si", 0.5141, 0.7379, 0.9998], ["Si", 0.7322, 0.5396, 0.9969], ["O", 0.4722, 0.2897, 0.8574], ["O", 0.7404, 0.0516, 0.5329], ["O", 0.7402, 0.781, 0.6863], ["O", 0.2068, 0.6059, 0.6491], ["O", 0.0586, 0.8924, 0.6649], ["O", 0.6272, 0.1318, 0.4459], ["Sc", 0.6118, 0.0765, 0.6612], ["O", 0.1303, 0.3941, 0.5902], ["O", 0.0291, 0.1701, 0.8933], ["O", 0.6168, 0.6321, 0.9861], ["Sc", 0.9105, 0.8805, 0.8041], ["O", 0.3439, 0.0131, 0.6321], ["O", 0.4449, 0.2858, 0.6396], ["O", 0.6266, 0.6145, 0.4482], ["O", 0.3975, 0.3508, 0.7646], ["O", 0.9188, 0.6871, 0.6212], ["O", 0.2936, 0.7824, 0.4805], ["Sn", 0.6175, 0.3991, 0.842], ["O", 0.511, 0.5387, 0.8153], ["Sc", 0.3458, 0.722, 0.5369], ["O", 0.0399, 0.7301, 0.7889], ["O", 0.0142, 0.6607, 0.7055], ["O", 0.9544, 0.9231, 0.5805], ["O", 0.7843, 0.022, 0.6626], ["Sc", 0.1064, 0.108, 0.843], ["O", 0.7809, 0.9951, 0.7644], ["O", 0.5351, 0.0168, 0.8808], ["Sc", 0.782, 0.1654, 0.8032], ["O", 0.1152, 0.1364, 0.9867], ["Sc", 0.179, 0.0473, 0.669], ["O", 0.7701, 0.7791, 0.487], ["Sc", 0.0889, 0.7395, 0.6287], ["O", 0.0354, 0.4476, 0.7547], ["O", 0.9028, 0.9012, 0.9896], ["Sc", 0.9229, 0.6057, 0.7596], ["Sn", 0.6707, 0.8542, 0.7423], ["O", 0.6294, 0.355, 0.5617], ["O", 0.1649, 0.1533, 0.616], ["O", 0.7176, 0.5482, 0.8558], ["O", 0.7155, 0.8558, 0.9411], ["Sc", 0.8643, 0.5414, 0.6581], ["O", 0.8037, 0.518, 0.9518], ["O", 0.5374, 0.4544, 0.7031], ["O", 0.7757, 0.0862, 0.9532], ["O", 0.2799, 0.8731, 0.6954], ["O", 0.5539, 0.0915, 0.5981], ["Sc", 0.8363, 0.8568, 0.6301], ["O", 0.4622, 0.8336, 0.5749], ["Sc", 0.6168, 0.6342, 0.6882], ["Sc", 0.1729, 0.4052, 0.5274], ["Sc", 0.4313, 0.543, 0.7575], ["O", 0.5193, 0.6329, 0.5335], ["O", 0.7828, 0.5264, 0.7193], ["Sc", 0.4315, 0.9235, 0.8371], ["O", 0.4523, 0.0744, 0.7877], ["O", 0.8004, 0.0407, 0.858], ["Sn", 0.3838, 0.9745, 0.7388], ["O", 0.7915, 0.7381, 0.7757], ["Sc", 0.8334, 0.6366, 0.8972], ["O", 0.3101, 0.0413, 0.9498], ["Sc", 0.5826, 0.9662, 0.5525], ["Sc", 0.8441, 0.9011, 0.5272], ["Sc", 0.1176, 0.809, 0.7295], ["Sc", 0.1743, 0.7998, 0.8282], ["Sn", 0.6853, 0.9103, 0.8813], ["O", 0.3707, 0.3805, 0.987], ["O", 0.4633, 0.5157, 0.6036], ["Sc", 0.5874, 0.6889, 0.5902], ["O", 0.3519, 0.3179, 0.56], ["Sn", 0.4161, 0.6746, 0.905], ["O", 0.9424, 0.303, 0.9583], ["Sc", 0.3752, 0.1693, 0.5976], ["Sn", 0.7105, 0.3483, 0.7202], ["Sn", 0.1449, 0.5159, 0.7044], ["Sn", 0.3632, 0.8344, 0.6333], ["Sc", 0.2884, 0.4579, 0.6176], ["O", 0.6899, 0.572, 0.6299], ["O", 0.981, 0.6917, 0.9526], ["O", 0.7503, 0.2762, 0.8646], ["O", 0.9596, 0.171, 0.8052], ["Sn", 0.3619, 0.2216, 0.8105], ["O", 0.1215, 0.1177, 0.4472], ["O", 0.2613, 0.3829, 0.6815], ["O", 0.4824, 0.4257, 0.4757], ["O", 0.7913, 0.2797, 0.4827], ["O", 0.0471, 0.1659, 0.6942], ["O", 0.281, 0.8809, 0.7826], ["Sc", 0.4221, 0.1315, 0.91], ["O", 0.9741, 0.5388, 0.8853], ["O", 0.9281, 0.2149, 0.5782], ["O", 0.7111, 0.8369, 0.5806], ["O", 0.3151, 0.8015, 0.8674], ["O", 0.4973, 0.7257, 0.6504], ["O", 0.2329, 0.7842, 0.5901], ["O", 0.844, 0.2261, 0.7371], ["O", 0.5565, 0.6853, 0.7466], ["O", 0.6777, 0.3275, 0.7855], ["O", 0.2653, 0.6062, 0.7426], ["O", 0.1842, 0.5164, 0.9591], ["Sn", 0.4119, 0.2902, 0.7037], ["O", 0.9623, 0.9638, 0.4827], ["Sc", 0.038, 0.2638, 0.7558], ["O", 0.4984, 0.9816, 0.4941], ["Sc", 0.9005, 0.0551, 0.713], ["O", 0.5571, 0.7715, 0.8705], ["O", 0.1858, 0.2213, 0.7936], ["O", 0.0591, 0.929, 0.8409], ["O", 0.2446, 0.2962, 0.4824], ["O", 0.5208, 0.2191, 0.9542], ["Sc", 0.7694, 0.231, 0.5432], ["Sc", 0.6361, 0.6867, 0.8177], ["Sc", 0.0073, 0.4957, 0.9429], ["O", 0.0116, 0.9429, 0.7482], ["O", 0.315, 0.1274, 0.7107], ["O", 0.0268, 0.457, 0.49], ["O", 0.7581, 0.3512, 0.6562], ["O", 0.5753, 0.8684, 0.7984], ["O", 0.2888, 0.5443, 0.5399], ["O", 0.5849, 0.2086, 0.7058], ["Sc", 0.6034, 0.3998, 0.6242], ["O", 0.1317, 0.628, 0.4456], ["O", 0.8052, 0.7863, 0.8563], ["Sn", 0.4693, 0.4522, 0.5389], ["O", 0.3029, 0.0988, 0.8573], ["Sc", 0.0311, 0.2837, 0.6286], ["Sn", 0.8566, 0.1829, 0.906], ["Sn", 0.0646, 0.0739, 0.5591], ["O", 0.0085, 0.4334, 0.6659], ["O", 0.5414, 0.9491, 0.7055], ["O", 0.4442, 0.7876, 0.9581]]}, "structure_after_r2scan": {"lattice_angstrom": [[10.88, 0.0, 0.0], [0.0, 10.88, 0.0], [0.0, 0.0, 31.061]], "sites_fractional": [["Si", 0.0185, 0.0148, 0.4392], ["Si", 0.2206, 0.229, 0.4369], ["Si", 0.036, 0.5123, 0.4434], ["Si", 0.2378, 0.7297, 0.4371], ["Si", 0.5277, 0.02, 0.4465], ["Si", 0.7368, 0.2309, 0.4382], ["Si", 0.5297, 0.507, 0.4374], ["Si", 0.7271, 0.7256, 0.443], ["Si", 0.1224, 0.3735, 0.3915], ["Si", 0.3778, 0.1207, 0.3985], ["Si", 0.127, 0.8733, 0.3947], ["Si", 0.3801, 0.6177, 0.3949], ["Si", 0.6335, 0.3711, 0.3919], ["Si", 0.8761, 0.1204, 0.3943], ["Si", 0.6237, 0.8729, 0.3975], ["Si", 0.8788, 0.6201, 0.3997], ["Si", 0.9959, 0.2484, 0.3502], ["Si", 0.2528, 0.0001, 0.352], ["Si", 0.9978, 0.7479, 0.3527], ["Si", 0.2517, 0.4988, 0.3505], ["Si", 0.498, 0.2477, 0.352], ["Si", 0.748, 0.9962, 0.3518], ["Si", 0.4996, 0.7503, 0.3519], ["Si", 0.7562, 0.5021, 0.3514], ["Si", 0.125, 0.125, 0.3065], ["Si", 0.375, 0.375, 0.3065], ["Si", 0.125, 0.625, 0.3065], ["Si", 0.375, 0.875, 0.3065], ["Si", 0.625, 0.125, 0.3065], ["Si", 0.875, 0.375, 0.3065], ["Si", 0.625, 0.625, 0.3065], ["Si", 0.875, 0.875, 0.3065], ["Si", 0.0, 0.0, 0.2627], ["Si", 0.25, 0.25, 0.2627], ["Si", 0.0, 0.5, 0.2627], ["Si", 0.25, 0.75, 0.2627], ["Si", 0.5, 0.0, 0.2627], ["Si", 0.75, 0.25, 0.2627], ["Si", 0.5, 0.5, 0.2627], ["Si", 0.75, 0.75, 0.2627], ["Si", 0.125, 0.375, 0.2189], ["Si", 0.375, 0.125, 0.2189], ["Si", 0.125, 0.875, 0.2189], ["Si", 0.375, 0.625, 0.2189], ["Si", 0.625, 0.375, 0.2189], ["Si", 0.875, 0.125, 0.2189], ["Si", 0.625, 0.875, 0.2189], ["Si", 0.875, 0.625, 0.2189], ["Si", 0.0, 0.25, 0.1751], ["Si", 0.25, 0.0, 0.1751], ["Si", 0.0, 0.75, 0.1751], ["Si", 0.25, 0.5, 0.1751], ["Si", 0.5, 0.25, 0.1751], ["Si", 0.75, 0.0, 0.1751], ["Si", 0.5, 0.75, 0.1751], ["Si", 0.75, 0.5, 0.1751], ["Si", 0.125, 0.125, 0.1313], ["Si", 0.375, 0.375, 0.1313], ["Si", 0.125, 0.625, 0.1313], ["Si", 0.375, 0.875, 0.1313], ["Si", 0.625, 0.125, 0.1313], ["Si", 0.875, 0.375, 0.1313], ["Si", 0.625, 0.625, 0.1313], ["Si", 0.875, 0.875, 0.1313], ["Si", 0.0079, 0.9911, 0.0858], ["Si", 0.2473, 0.2513, 0.0894], ["Si", 0.9946, 0.5044, 0.0877], ["Si", 0.2491, 0.7524, 0.0856], ["Si", 0.4987, 0.0042, 0.0855], ["Si", 0.7429, 0.2551, 0.0861], ["Si", 0.501, 0.4991, 0.0867], ["Si", 0.7428, 0.7596, 0.0874], ["Si", 0.119, 0.3738, 0.0471], ["Si", 0.3723, 0.1348, 0.0443], ["Si", 0.1358, 0.8764, 0.0359], ["Si", 0.3722, 0.6231, 0.0438], ["Si", 0.6267, 0.3816, 0.0385], ["Si", 0.8922, 0.141, 0.051], ["Si", 0.6253, 0.8864, 0.0389], ["Si", 0.8699, 0.6351, 0.0459], ["Si", 0.0128, 0.2374, 0.9997], ["Si", 0.2344, 0.0433, 0.9955], ["Si", 0.9736, 0.7705, 0.9989], ["Si", 0.2595, 0.4777, 0.0018], ["Si", 0.4733, 0.2772, 0.9988], ["Si", 0.759, 0.9469, 0.9789], ["Si", 0.5099, 0.7352, 0.0004], ["Si", 0.7298, 0.5394, 0.9985], ["O", 0.4617, 0.289, 0.8576], ["O", 0.7452, 0.0518, 0.5374], ["O", 0.7356, 0.7672, 0.6857], ["O", 0.1666, 0.6337, 0.6561], ["O", 0.0488, 0.8919, 0.6641], ["O", 0.6286, 0.1307, 0.448], ["Sc", 0.6132, 0.1129, 0.6633], ["O", 0.1295, 0.4185, 0.5896], ["O", 0.0124, 0.159, 0.8956], ["O", 0.6154, 0.6322, 0.9872], ["Sc", 0.9057, 0.8663, 0.8031], ["O", 0.2935, 0.99, 0.6177], ["O", 0.4576, 0.2567, 0.6442], ["O", 0.6253, 0.6171, 0.45], ["O", 0.3694, 0.3542, 0.7649], ["O", 0.9161, 0.7002, 0.6217], ["O", 0.2966, 0.7793, 0.481], ["Sn", 0.6083, 0.3974, 0.8445], ["O", 0.503, 0.5341, 0.8143], ["Sc", 0.364, 0.7122, 0.5344], ["O", 0.0248, 0.714, 0.7931], ["O", 0.9843, 0.6519, 0.7118], ["O", 0.9734, 0.9174, 0.58], ["O", 0.7783, 0.0183, 0.6666], ["Sc", 0.0955, 0.1, 0.8455], ["O", 0.7742, 0.9843, 0.7665], ["O", 0.5229, 0.0106, 0.8814], ["Sc", 0.7721, 0.1579, 0.8063], ["O", 0.1172, 0.1374, 0.9869], ["Sc", 0.1671, 0.0464, 0.6687], ["O", 0.7697, 0.782, 0.4881], ["Sc", 0.0792, 0.7722, 0.6168], ["O", 0.0281, 0.4392, 0.7557], ["O", 0.8935, 0.8995, 0.9948], ["Sc", 0.9085, 0.5911, 0.7662], ["Sn", 0.6604, 0.85, 0.7414], ["O", 0.6278, 0.3442, 0.5636], ["O", 0.1597, 0.1671, 0.618], ["O", 0.7074, 0.5476, 0.8567], ["O", 0.7193, 0.8537, 0.9404], ["Sc", 0.866, 0.574, 0.6645], ["O", 0.7992, 0.5187, 0.9528], ["O", 0.5207, 0.4519, 0.7048], ["O", 0.7721, 0.0872, 0.9607], ["O", 0.2792, 0.8757, 0.6925], ["O", 0.5378, 0.0709, 0.6028], ["Sc", 0.8253, 0.8633, 0.6339], ["O", 0.4694, 0.8247, 0.5747], ["Sc", 0.6066, 0.6204, 0.6904], ["Sc", 0.177, 0.398, 0.5263], ["Sc", 0.4133, 0.5438, 0.7585], ["O", 0.5295, 0.616, 0.5374], ["O", 0.7664, 0.5094, 0.7205], ["Sc", 0.4187, 0.9242, 0.8357], ["O", 0.4354, 0.0742, 0.7883], ["O", 0.7838, 0.0429, 0.863], ["Sn", 0.3802, 0.9757, 0.7373], ["O", 0.7769, 0.7274, 0.7749], ["Sc", 0.8228, 0.6398, 0.8988], ["O", 0.3064, 0.0334, 0.9508], ["Sc", 0.5846, 0.9644, 0.5542], ["Sc", 0.8484, 0.9005, 0.5283], ["Sc", 0.1112, 0.7926, 0.7233], ["Sc", 0.1687, 0.7925, 0.8244], ["Sn", 0.6731, 0.9052, 0.8816], ["O", 0.366, 0.3795, 0.9875], ["O", 0.4498, 0.4976, 0.6056], ["Sc", 0.5978, 0.682, 0.5916], ["O", 0.3544, 0.2941, 0.5567], ["Sn", 0.4048, 0.6742, 0.9051], ["O", 0.9422, 0.3061, 0.9601], ["Sc", 0.3661, 0.1628, 0.5997], ["Sn", 0.6928, 0.3359, 0.7243], ["Sn", 0.1281, 0.5129, 0.7056], ["Sn", 0.369, 0.8331, 0.6324], ["Sc", 0.2638, 0.5274, 0.6128], ["O", 0.6907, 0.5552, 0.6331], ["O", 0.9745, 0.696, 0.954], ["O", 0.74, 0.2768, 0.8688], ["O", 0.9499, 0.1535, 0.8058], ["Sn", 0.3489, 0.2222, 0.8114], ["O", 0.1215, 0.1209, 0.4483], ["O", 0.2546, 0.3991, 0.6773], ["O", 0.4884, 0.4236, 0.4774], ["O", 0.7927, 0.2803, 0.4827], ["O", 0.0418, 0.1572, 0.6998], ["O", 0.2783, 0.8785, 0.7809], ["Sc", 0.4128, 0.1278, 0.911], ["O", 0.9636, 0.5434, 0.8864], ["O", 0.9342, 0.222, 0.5769], ["O", 0.7149, 0.8351, 0.5818], ["O", 0.3061, 0.7973, 0.8655], ["O", 0.4936, 0.7135, 0.6495], ["O", 0.2552, 0.7314, 0.5916], ["O", 0.8316, 0.2193, 0.7404], ["O", 0.541, 0.6835, 0.7459], ["O", 0.6736, 0.3236, 0.7901], ["O", 0.2439, 0.6134, 0.7435], ["O", 0.1774, 0.5176, 0.9614], ["Sn", 0.3947, 0.2945, 0.7038], ["O", 0.9648, 0.9669, 0.4844], ["Sc", 0.0268, 0.2552, 0.7581], ["O", 0.5024, 0.9761, 0.495], ["Sc", 0.894, 0.0481, 0.7165], ["O", 0.5492, 0.7653, 0.8712], ["O", 0.1724, 0.2168, 0.7966], ["O", 0.0536, 0.9209, 0.8391], ["O", 0.2522, 0.302, 0.4793], ["O", 0.514, 0.2185, 0.9538], ["Sc", 0.7723, 0.2325, 0.5429], ["Sc", 0.6246, 0.6838, 0.8177], ["Sc", 0.0002, 0.5014, 0.9442], ["O", 0.0035, 0.9206, 0.7469], ["O", 0.3074, 0.1241, 0.7063], ["O", 0.03, 0.4529, 0.4904], ["O", 0.7085, 0.2837, 0.6598], ["O", 0.5646, 0.8662, 0.7979], ["O", 0.2945, 0.5357, 0.5386], ["O", 0.5574, 0.2047, 0.7194], ["Sc", 0.5933, 0.3902, 0.6256], ["O", 0.1314, 0.6278, 0.447], ["O", 0.7938, 0.7853, 0.8552], ["Sn", 0.4676, 0.435, 0.5408], ["O", 0.2931, 0.0983, 0.8587], ["Sc", 0.0348, 0.3026, 0.6258], ["Sn", 0.8419, 0.1793, 0.9099], ["Sn", 0.0697, 0.083, 0.559], ["O", 0.9872, 0.437, 0.6662], ["O", 0.5382, 0.9513, 0.7044], ["O", 0.4416, 0.7845, 0.9579]]}, "definitions": "The barrier for holes is the channel's valence edge less the insulator's, and that for electrons is the insulator's conduction edge less the channel's. By our own rule, the glass's valence edge passes over one filled level for every 20 anions, which in oxides usually puts it 0.2 to 0.7 eV under the highest, and with nitrogen can put it further. Its conduction edge passes over up to as many empty levels that are spread over fewer than ten atoms.", "notes_on_the_results": {"why_null": "Most of this design's stacks have no gap, so charge can cross their interfaces and pin the line-up. The mean barriers are left null, as are those of each stack with no gap."}, "run_times": ["r²SCAN and HSE06 on the channel's crystal in our DFT code (8 atoms): 26 s on 16 vCPUs (Intel Xeon).", "melt, quench and vibrations of the glass with PET-MAD, 6 runs (106 atoms): 1,028 to 3,098 s each on 4 vCPUs (AMD EPYC, Intel Xeon).", "r²SCAN relaxation of the glass in our DFT code, 6 runs (106 atoms): 94 to 472 s each on 16 vCPUs (AMD EPYC, Intel Xeon).", "levels of the glass in our DFT code, once with HSE06 and twice with dielectric-dependent PBE0, 6 runs (106 atoms): 275 to 382 s each on 16 vCPUs (AMD EPYC).", "melt and quench of the insulator on the channel with PET-MAD, 10 runs (218 atoms): 755 to 2,742 s each on 16 vCPUs (AMD EPYC, Intel Xeon).", "r²SCAN relaxation of the stack in our DFT code, 10 runs (218 atoms): 132 to 396 s each on 16 vCPUs (AMD EPYC, Intel Xeon)."]}